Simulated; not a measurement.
{"formula": "Ru2In2Ga", "space_group": "P4/mbm", "property": "Bader charges", "method": {"name": "r²SCAN, with Bader's analysis of the density", "program": "our DFT code", "known_error": "In our tests on over 100 crystals, our DFT code's and VASP's mean charges of an element differed by 0.01 e in the median, and by about 0.3 e at most, in perchlorates, where our DFT code's match a calculation with all the electrons."}, "notes": ["A Bader charge is not an oxidation state: in a salt it's usually smaller, and in an alloy it also counts how the atoms share the space.", "Our own script averages the atoms' charges, and gives any maximum of the density on a bond between two like atoms of a non-metal or metalloid to those atoms.", "Electrons between the atoms, as in an electride, count as an atom's unless the density has a maximum there."], "structure": {"cell": {"a": 6.498, "c": 4.109}, "sites": [["Ru", "4g", 0.1458, 0.6458, 0], ["In", "4h", 0.3392, 0.8392, 0.5], ["Ga", "2a", 0, 0, 0]], "relaxed_in": "r²SCAN", "starting_structure": "a calculated one from the Alexandria database"}, "values": {"mean_charges_e": {"Ru": -0.65, "In": 0.51, "Ga": 0.27}, "mean_basin_volumes_Å3": {"Ru": 18.4, "In": 17.5, "Ga": 14.9}}, "ground_state": {"method": "r²SCAN", "program": "our DFT code", "energy_above_hull_meV_per_atom": 74, "magnetic_order": "none"}, "run_times": {"this_property": ["Our DFT code, r²SCAN single point with Bader charges (10 atoms, 504 k-points): 49 s on 4 vCPUs (Intel Xeon)."]}}